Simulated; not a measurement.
{"material": "amorphous Si₆₀H₃₁C₉ at 2.313 g/cm³", "family": "covalent amorphous films", "design": {"base": "Si", "second": "H", "second_percent": 31, "third": "C", "third_percent": 9, "fourth": null, "fourth_percent": 0, "packing": 105}, "nominal_atomic_percent": {"C": 9.0, "H": 31.0, "Si": 60.0}, "method": "One cell of this glass, which learned potentials quenched from the melt and DFT then relaxed. One cell's values scatter about the glass's. Springs hindered gas molecules from forming while it was hot, and where there is Si they also hinder any O from bonding to C or H. The density is an input. So fast a quench leaves far more dangling bonds than a real film has, and the composition may really crystallise or unmix. VASP then calculated the cells in r²SCAN+rVV10 at one k-point, without spin. A cell counts as relaxed if no force is over 0.15 eV/Å. A learned potential proposes how the ions follow a strain or a field, and directions in which it slides are pinned. That can leave one cell's modulus a fifth too high. The moduli are Voigt's averages, an upper bound. Neighbours are counted within 0.4 Å of the sum of their covalent radii but not across four-membered rings, and their means are over the atoms other than hydrogen. The mean bond length averages each kind of bond's median, and leaves out bonds to hydrogen. The formation energy is from the elements' crystals and molecules, whose runs had their own cutoff and k-meshes, with no correction. The electrons' responses are plain r²SCAN's. The spectrum is of independent electrons on a finer mesh, with the empty bands raised by HSE06's shift. The index is at 633 nm, from ε∞ in a finite field, with that spectrum's dispersion. A defect's absorption can pull a cell's index below √ε∞.", "check_against_measurements": {"summary": "Against measurements on deposited films, at their measured densities, this method's mean error, and its root-mean-square error in a change, were: Young's modulus 15% high and 31% (9 cases, and 4 with no value); index 31% high and 76% (10 cases, and 7 with no value); dielectric constant κ 4% low and 23% (13 cases, and 1 with no value). Over amorphous materials of all sorts, they were 1% high and 2% for 50 bond lengths, and 1% high and 13% for 53 coordination numbers. The index did no better than predicting no change. No formation energy or thermal conductivity was compared.", "properties": {"Young's modulus": {"bar": "missed, with an error in a change of 31%, against a bar of 22% and 143% for predicting no change", "least_change_taken_as_resolved": "37%"}, "dielectric constant κ": {"bar": "missed, with an error in a change of 23%, against a bar of 15% and 40% for predicting no change", "least_change_taken_as_resolved": "27%"}, "mean bond length": {"bar": "missed, with an error in a change of 2.7% among films, against a bar of 2% and 22% for predicting no change", "least_change_taken_as_resolved": "4%"}, "mean coordination number": {"bar": "missed, with an error in a change of 13% (15% among films), against a bar of 10% and 69% for predicting no change", "least_change_taken_as_resolved": "17%"}}, "failed": {"refractive index": "an error in a change of 76%, against a bar of 3.5% and 18% for predicting no change"}}, "caution": "Some of these results are doubtful; see the notes after them.", "atoms_in_the_cell": {"C": 12, "H": 40, "Si": 78}, "density_g_per_cm3": 2.313, "youngs_modulus_gpa": 109.14, "mean_coordination": 4.122, "mean_bond_length_angstrom": 2.275, "formation_energy_ev_per_atom": 0.184, "pressure_gpa": 5.964, "bulk_modulus_gpa": 81.934, "shear_modulus_gpa": 42.7, "hse06_gap_between_levels_at_gamma_ev": 0.508, "failures": ["It gave no response to a field. Its ε∞ was very uneven or far too large, as a level in the gap can make it, and is left out."], "structure_from_the_learned_potential": {"cubic_cell_side_angstrom": 11.947, "positions_angstrom": {"C": [[4.969, 1.239, 2.879], [7.305, 1.426, 4.743], [7.574, 2.923, 4.638], [2.912, 1.184, 9.181], [7.677, 2.774, 1.04], [11.226, 3.037, 11.82], [10.318, 2.75, 3.291], [2.669, 1.595, 0.653], [2.406, 0.164, 0.271], [2.851, 3.295, 3.168], [7.972, 0.722, 3.553], [1.482, 3.772, 2.745]], "H": [[7.048, 3.457, 5.43], [3.491, 2.094, 9.051], [8.487, 4.701, 1.942], [10.485, 5.927, 1.752], [2.111, 1.409, 9.876], [10.097, 3.314, 2.392], [11.735, 2.245, 0.42], [7.187, 1.824, 0.845], [1.766, 2.198, 0.558], [5.394, 1.483, 0.028], [3.385, 2.043, 11.918], [8.577, 8.274, 10.324], [1.335, 1.88, 4.708], [2.369, 0.026, 11.14], [10.32, 3.298, 0.413], [3.212, 11.447, 0.606], [7.305, 3.164, 1.98], [8.346, 11.557, 11.863], [3.021, 2.05, 6.381], [7.806, 11.595, 3.613], [5.602, 2.017, 2.447], [3.869, 5.275, 7.284], [10.035, 0.426, 1.788], [0.897, 2.958, 2.315], [2.485, 0.941, 8.21], [10.92, 2.64, 10.853], [10.131, 0.733, 11.483], [8.737, 2.567, 1.136], [6.111, 6.495, 0.88], [7.165, 3.33, 3.712], [4.654, 3.234, 0.826], [2.329, 0.663, 3.074], [0.065, 0.789, 10.375], [2.842, 3.13, 4.244], [0.919, 4.109, 3.619], [3.648, 4.019, 2.989], [7.489, 1.021, 2.624], [11.378, 2.824, 3.502], [5.306, 0.299, 2.434], [5.931, 4.785, 2.804]], "Si": [[4.155, 4.421, 9.714], [9.247, 5.794, 2.557], [7.711, 7.435, 2.711], [7.092, 4.744, 7.533], [0.89, 11.204, 0.772], [10.637, 11.645, 0.441], [2.551, 10.961, 5.773], [7.295, 3.87, 11.521], [6.773, 9.827, 9.471], [8.532, 10.64, 6.97], [5.953, 8.019, 6.241], [4.057, 11.737, 9.663], [9.898, 9.468, 0.426], [1.295, 5.378, 6.279], [10.563, 5.368, 8.563], [3.499, 4.882, 5.873], [7.799, 9.576, 1.394], [0.922, 10.003, 9.031], [9.857, 9.965, 5.208], [1.836, 6.874, 9.522], [4.234, 6.846, 5.006], [7.26, 6.422, 9.098], [3.526, 6.025, 0.773], [0.506, 6.792, 2.951], [7.71, 8.453, 7.811], [11.503, 8.621, 1.952], [5.663, 10.275, 0.748], [2.202, 7.323, 7.27], [0.533, 4.067, 8.003], [9.4, 5.654, 4.863], [7.143, 7.405, 0.294], [0.485, 10.507, 2.895], [9.027, 3.668, 8.215], [3.191, 9.63, 9.527], [6.681, 1.478, 8.274], [4.613, 9.571, 2.7], [4.262, 8.133, 7.947], [8.444, 5.884, 11.076], [5.659, 11.357, 8.111], [5.488, 8.585, 11.039], [4.295, 2.75, 6.031], [5.013, 6.627, 9.541], [5.973, 9.679, 4.625], [5.341, 3.301, 7.988], [9.884, 2.196, 6.674], [9.817, 0.992, 3.304], [4.994, 4.35, 11.859], [3.118, 7.89, 11.272], [8.086, 2.362, 9.923], [0.062, 8.17, 10.368], [4.875, 11.259, 5.94], [11.246, 11.641, 4.488], [9.935, 7.589, 7.875], [1.17, 8.947, 0.3], [2.55, 9.986, 3.697], [1.009, 0.788, 5.648], [9.394, 3.39, 4.789], [1.442, 5.218, 1.541], [5.63, 0.182, 11.301], [7.867, 0.078, 10.506], [4.196, 7.295, 2.554], [9.534, 11.135, 9.044], [0.298, 4.58, 11.606], [9.836, 8.993, 9.929], [1.823, 4.576, 9.83], [10.767, 6.133, 10.744], [1.198, 9.353, 6.856], [7.211, 6.097, 5.634], [8.12, 9.424, 3.742], [2.369, 7.726, 3.984], [5.417, 1.208, 4.707], [6.047, 6.058, 3.57], [0.04, 1.793, 7.487], [11.571, 6.363, 5.015], [7.979, 0.884, 6.439], [3.223, 1.65, 2.436], [11.205, 8.365, 6.088], [11.704, 0.106, 9.099]]}}, "structure_relaxed_by_dft": {"cubic_cell_side_angstrom": 11.947, "positions_angstrom": {"C": [[4.977, 1.239, 2.88], [7.317, 1.467, 4.758], [7.559, 2.971, 4.643], [2.887, 1.14, 9.056], [7.674, 2.708, 1.071], [11.244, 2.985, 11.899], [10.339, 2.8, 3.303], [2.673, 1.667, 0.621], [2.376, 0.243, 0.215], [2.9, 3.319, 3.173], [7.985, 0.738, 3.579], [1.52, 3.797, 2.781]], "H": [[7.041, 3.48, 5.461], [3.413, 2.048, 8.761], [8.411, 4.64, 2.06], [10.422, 5.876, 1.758], [2.141, 1.426, 9.799], [10.154, 3.362, 2.39], [11.712, 2.234, 0.594], [7.199, 1.75, 0.845], [1.779, 2.295, 0.558], [5.315, 1.542, 11.944], [3.395, 2.115, 11.883], [8.647, 8.289, 10.377], [1.321, 1.916, 4.675], [2.34, 0.115, 11.08], [10.284, 3.268, 0.386], [3.17, 11.505, 0.551], [7.271, 3.083, 2.007], [8.322, 11.331, 11.716], [3.033, 2.022, 6.388], [7.858, 11.607, 3.698], [5.614, 2.013, 2.435], [3.826, 5.25, 7.312], [10.003, 0.443, 1.811], [0.921, 2.977, 2.37], [2.383, 0.765, 8.162], [11.031, 2.534, 10.928], [9.96, 0.763, 11.515], [8.738, 2.506, 1.194], [6.112, 6.515, 0.937], [7.121, 3.386, 3.729], [4.673, 3.298, 0.871], [2.315, 0.714, 3.049], [11.926, 0.785, 10.383], [2.904, 3.121, 4.246], [0.977, 4.145, 3.668], [3.698, 4.049, 2.992], [7.478, 0.967, 2.639], [11.398, 2.837, 3.546], [5.313, 0.284, 2.458], [5.942, 4.786, 2.789]], "Si": [[4.137, 4.354, 9.731], [9.174, 5.79, 2.561], [7.643, 7.425, 2.743], [7.084, 4.719, 7.614], [0.865, 11.26, 0.702], [10.596, 11.659, 0.4], [2.545, 10.963, 5.749], [7.335, 3.818, 11.54], [6.727, 9.76, 9.419], [8.42, 10.665, 6.911], [6.012, 8.011, 6.273], [4.102, 11.757, 9.576], [9.939, 9.455, 0.413], [1.265, 5.376, 6.294], [10.566, 5.382, 8.606], [3.462, 4.88, 5.884], [7.801, 9.589, 1.362], [0.944, 10.019, 9.043], [9.84, 10.005, 5.193], [1.825, 6.845, 9.528], [4.128, 6.92, 5.085], [7.226, 6.364, 9.219], [3.537, 6.066, 0.773], [0.46, 6.794, 2.917], [7.71, 8.302, 7.91], [11.554, 8.644, 1.927], [5.663, 10.331, 0.743], [2.194, 7.328, 7.277], [0.508, 4.072, 8.02], [9.352, 5.719, 4.879], [7.158, 7.397, 0.311], [0.502, 10.553, 2.84], [9.036, 3.663, 8.28], [3.24, 9.642, 9.472], [6.769, 1.489, 8.307], [4.654, 9.587, 2.704], [4.315, 8.098, 7.925], [8.458, 5.841, 11.158], [5.753, 11.362, 8.041], [5.522, 8.607, 11.064], [4.295, 2.758, 6.065], [4.94, 6.58, 9.557], [6.004, 9.669, 4.652], [5.352, 3.246, 8.038], [9.914, 2.284, 6.665], [9.818, 1.039, 3.291], [5.031, 4.379, 11.862], [3.188, 7.872, 11.205], [8.215, 2.283, 9.976], [0.08, 8.152, 10.407], [4.874, 11.269, 5.907], [11.258, 11.662, 4.46], [9.971, 7.575, 7.845], [1.229, 8.973, 0.295], [2.568, 10.012, 3.645], [1.022, 0.813, 5.619], [9.383, 3.455, 4.78], [1.459, 5.225, 1.549], [5.603, 0.244, 11.288], [7.773, 11.807, 10.39], [4.234, 7.303, 2.564], [9.543, 11.118, 8.933], [0.307, 4.534, 11.637], [9.864, 8.988, 9.846], [1.809, 4.545, 9.846], [10.777, 6.109, 10.802], [1.187, 9.365, 6.855], [7.155, 6.047, 5.691], [8.131, 9.432, 3.706], [2.353, 7.744, 3.894], [5.427, 1.238, 4.707], [5.989, 6.027, 3.626], [0.049, 1.8, 7.464], [11.553, 6.368, 4.992], [8.065, 0.938, 6.434], [3.244, 1.683, 2.408], [11.198, 8.392, 6.042], [11.687, 0.114, 9.077]]}}, "notes_on_the_results": {"known_limit": "A later test found that the cells of amorphous Si₆₀H₃₁C₉ at 2.313 g/cm³ (a packing of 105) have partly unmixed. On average, Si is 94% of the atoms in a cell's richer half and 39% in the other, where a random mix would give about 67% and 53%. The means over the cells may therefore depend on their size, and needn't be a uniform film's. "}, "run_times": ["melt and quenches on learned NEPs in LAMMPS, and an anneal on PET-MAD-S 1.6, 6 runs (128 to 130 atoms): 6,577 to 6,956 s each on 4 vCPUs (AMD EPYC).", "r²SCAN+rVV10 relaxation in VASP, 6 runs (128 to 130 atoms): 428 to 1,725 s each on 16 vCPUs (AMD EPYC, Intel Xeon).", "r²SCAN response to a field in VASP, 2 runs (129 to 130 atoms): 2,875 to 3,075 s each on 16 vCPUs (AMD EPYC).", "r²SCAN+rVV10 force constants in VASP, 2 runs (129 to 130 atoms): 838 to 1,275 s each on 16 vCPUs (AMD EPYC).", "r²SCAN+rVV10 elastic constants in VASP, 6 runs (128 to 130 atoms): 1,394 to 1,914 s each on 16 vCPUs (AMD EPYC, Intel Xeon).", "HSE06 levels in VASP, 4 runs (128 to 130 atoms): 100 to 210 s each on 16 vCPUs (AMD EPYC, Intel Xeon).", "r²SCAN optical spectrum in VASP, 4 runs (128 to 130 atoms): 522 to 1,181 s each on 16 vCPUs (AMD EPYC, Intel Xeon).", "r²SCAN response to a field in VASP, with no result, 2 runs: 70 to 91 s each on 16 vCPUs (AMD EPYC, Intel Xeon)."]}